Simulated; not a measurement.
{"material": "amorphous Sc₀.₆Sr₀.₄O₀.₇₉N₀.₃₄ on 4H-SiC", "family": "amorphous insulators on GaN and silicon carbide", "design": {"channel": "4H-SiC", "host": "Sc", "guest": "Sr", "share": 0.4, "nitrogen": 0.3}, "what": "one cell of amorphous Sc₀.₆Sr₀.₄O₀.₇₉N₀.₃₄", "formula": "Sc30Sr20N16O41", "method": "Quenched from the melt with the learned potential PET-MAD, which also gave the vibrations, and relaxed with its cell in r²SCAN (our DFT code). The gap with vibrations is from one snapshot, so its difference from the gap at rest is noisy. A gap is at Γ. It passes over one filled level for every 20 anions, and up to as many empty ones that are spread over fewer than ten atoms. The optical permittivity is from r²SCAN in VASP.", "check_against_measurements": {"summary": "Barriers for holes were compared with 18 photoemission values from three groups, mostly of simple oxides on GaN. A change of insulator within one group's values was 0.63 eV off, against 1.03 eV for predicting no change, but among the metal oxides alone it was hardly better than predicting no change. Barriers for electrons failed the same check (1.6 eV off, no better than no change), and oxynitrides, the interface's own dipole and the other properties are unchecked.", "properties": {"barrier for holes": {"bar": "missed, with an error in a change of 0.63 eV, where 0.5 was allowed and predicting no change gives 1.03", "least_change_taken_as_resolved": "0.65 eV"}}, "failed": {"barrier for electrons": "an error in a change of 1.63 eV, against a bar of 0.50 and 1.60 for predicting no change"}}, "known_limit": "Against 12 measured cases on GaN and SiC, ten of this method's conduction edges were within about 0.8 eV, as often high as low. MgO's was about 3 eV too low, and that of an oxide of Al and Ti 1.5 eV too high. So a change in the barrier for electrons between insulators was no better than predicting none.", "caveats": ["By our own rule, a cell is partly crystallised if its cations' strongest Bragg peak is over half a perfect crystal's. Glassy ones have 0.15 to 0.4 of it, and some lie between.", "The hybrid's gaps of these glasses can miss those of real films by about 2 eV either way. Silica's is 9.9 eV against a measured 8.9 (Afanas'ev and Stesmans, 2000), and MgO's barriers on GaN are 2.3 eV for holes and 0.1 for electrons, against a measured 1.2 and 2.8 (Supardan and colleagues, 2019)."], "quench_ps": 13.8, "partly_crystallised": false, "gap_ev": {"r2scan": 2.492, "hse06": 3.228, "dielectric_dependent_pbe0": 3.875, "dielectric_dependent_pbe0_with_vibrations": 3.671}, "cations": {"Sc": {"anions_around": 5.2, "median_bond_angstrom": 2.132}, "Sr": {"anions_around": 5.7, "median_bond_angstrom": 2.579}}, "largest_force_left_ev_angstrom": 0.032, "structure_from_learned_potential": {"lattice_angstrom": [[12.019, 0.0, 0.0], [0.0, 12.019, 0.0], [0.0, 0.0, 12.019]], "sites_fractional": [["O", 0.8504, 0.6111, 0.207], ["O", 0.6516, 0.5777, 0.3252], ["O", 0.8604, 0.3701, 0.3043], ["Sr", 0.7291, 0.8103, 0.5604], ["N", 0.08, 0.9425, 0.4466], ["O", 0.2758, 0.7437, 0.8667], ["Sr", 0.0003, 0.7591, 0.3839], ["Sr", 0.4747, 0.4825, 0.6897], ["Sc", 0.485, 0.7117, 0.5096], ["O", 0.5137, 0.3677, 0.3168], ["Sc", 0.0155, 0.194, 0.0903], ["O", 0.4272, 0.3994, 0.8766], ["N", 0.9221, 0.8982, 0.6529], ["Sc", 0.609, 0.0084, 0.7614], ["Sr", 0.6179, 0.7166, 0.9086], ["O", 0.1073, 0.3127, 0.7728], ["Sc", 0.4687, 0.9461, 0.9603], ["Sr", 0.3316, 0.5964, 0.9861], ["O", 0.3602, 0.0046, 0.5236], ["O", 0.5741, 0.871, 0.062], ["Sc", 0.7183, 0.026, 0.3988], ["Sc", 0.8335, 0.0523, 0.664], ["Sc", 0.5743, 0.4726, 0.4434], ["Sr", 0.468, 0.5436, 0.2214], ["N", 0.6803, 0.0056, 0.5973], ["N", 0.9634, 0.5587, 0.9864], ["Sc", 0.7621, 0.5507, 0.6107], ["O", 0.3662, 0.7047, 0.6212], ["O", 0.5512, 0.8589, 0.4348], ["N", 0.7124, 0.5145, 0.8866], ["Sc", 0.2668, 0.3677, 0.8175], ["O", 0.0738, 0.5302, 0.3661], ["O", 0.3838, 0.1405, 0.2759], ["O", 0.8065, 0.887, 0.3892], ["Sr", 0.2216, 0.0785, 0.3996], ["N", 0.0193, 0.3337, 0.532], ["Sc", 0.9239, 0.0972, 0.8937], ["N", 0.2221, 0.9617, 0.7476], ["O", 0.6436, 0.3404, 0.0761], ["Sc", 0.806, 0.5255, 0.3558], ["N", 0.8896, 0.2873, 0.8938], ["O", 0.5222, 0.5811, 0.0285], ["O", 0.3376, 0.9747, 0.0574], ["Sr", 0.2515, 0.5656, 0.4809], ["Sc", 0.0799, 0.9699, 0.609], ["Sc", 0.9581, 0.2973, 0.6965], ["Sc", 0.999, 0.5189, 0.5247], ["O", 0.0398, 0.3566, 0.1007], ["Sr", 0.7128, 0.7637, 0.2681], ["O", 0.1806, 0.1391, 0.605], ["Sc", 0.8623, 0.6018, 0.847], ["O", 0.9697, 0.9392, 0.9323], ["Sc", 0.5772, 0.4434, 0.9612], ["Sc", 0.9507, 0.7265, 0.6436], ["O", 0.27, 0.4409, 0.6648], ["O", 0.8043, 0.7591, 0.9612], ["Sr", 0.1648, 0.8999, 0.9435], ["Sr", 0.0755, 0.3312, 0.3245], ["N", 0.4984, 0.8793, 0.7991], ["O", 0.4986, 0.3473, 0.5428], ["Sr", 0.6712, 0.2459, 0.2614], ["Sr", 0.9565, 0.0082, 0.2959], ["Sc", 0.6255, 0.2484, 0.6061], ["Sc", 0.4758, 0.2242, 0.8195], ["O", 0.827, 0.1468, 0.3878], ["O", 0.5987, 0.6086, 0.5775], ["O", 0.9901, 0.7237, 0.8062], ["O", 0.6684, 0.0267, 0.2387], ["Sr", 0.828, 0.4343, 0.0965], ["O", 0.436, 0.5899, 0.4176], ["Sc", 0.8789, 0.8567, 0.8267], ["Sr", 0.1523, 0.6121, 0.7701], ["O", 0.5347, 0.0955, 0.9122], ["O", 0.1869, 0.4668, 0.925], ["Sr", 0.7754, 0.9418, 0.0699], ["O", 0.1035, 0.1466, 0.2215], ["N", 0.7289, 0.414, 0.4946], ["O", 0.4994, 0.1208, 0.6757], ["Sr", 0.4778, 0.9619, 0.2322], ["Sc", 0.3423, 0.8243, 0.7412], ["O", 0.9872, 0.1176, 0.7338], ["N", 0.8602, 0.6281, 0.4937], ["Sc", 0.1482, 0.1422, 0.7971], ["N", 0.6171, 0.3059, 0.7666], ["Sc", 0.0271, 0.4048, 0.9317], ["O", 0.1034, 0.1319, 0.9614], ["O", 0.5716, 0.1455, 0.4365], ["O", 0.8703, 0.119, 0.0729], ["O", 0.7864, 0.7011, 0.722], ["O", 0.9206, 0.8327, 0.1773], ["Sc", 0.9068, 0.7004, 0.0768], ["Sc", 0.1851, 0.3048, 0.5825], ["Sc", 0.3255, 0.0749, 0.6704], ["Sc", 0.4293, 0.2556, 0.397], ["O", 0.2859, 0.5989, 0.1708], ["Sc", 0.8516, 0.2936, 0.4681], ["N", 0.3087, 0.2027, 0.7994], ["Sr", 0.2817, 0.1542, 0.1028], ["O", 0.8089, 0.2287, 0.6259], ["N", 0.8929, 0.4747, 0.7116], ["Sr", 0.1061, 0.5432, 0.1618], ["Sr", 0.7034, 0.186, 0.9695], ["Sc", 0.521, 0.0115, 0.5245], ["O", 0.2616, 0.2991, 0.4344], ["Sc", 0.7704, 0.3785, 0.802], ["N", 0.7758, 0.02, 0.8292], ["N", 0.0868, 0.6473, 0.5818]]}, "structure_after_r2scan": {"lattice_angstrom": [[12.65, 0.151, 0.098], [0.151, 11.622, -0.142], [0.098, -0.142, 11.417]], "sites_fractional": [["O", 0.8463, 0.6431, 0.1919], ["O", 0.6514, 0.5494, 0.304], ["O", 0.8555, 0.3881, 0.3177], ["Sr", 0.7338, 0.8094, 0.5186], ["N", 0.0855, 0.9341, 0.461], ["O", 0.2684, 0.7467, 0.8646], ["Sr", 0.0025, 0.7561, 0.3544], ["Sr", 0.4406, 0.5192, 0.6927], ["Sc", 0.4769, 0.7428, 0.5092], ["O", 0.5001, 0.3712, 0.332], ["Sc", 0.0184, 0.1759, 0.1106], ["O", 0.4253, 0.4027, 0.8819], ["N", 0.9065, 0.8931, 0.6475], ["Sc", 0.6084, 0.0187, 0.7729], ["Sr", 0.6236, 0.7155, 0.8482], ["O", 0.1172, 0.3043, 0.7807], ["Sc", 0.465, 0.9354, 0.9695], ["Sr", 0.341, 0.6051, 0.9893], ["O", 0.3821, 0.9367, 0.5627], ["O", 0.575, 0.8701, 0.0733], ["Sc", 0.7055, 0.0419, 0.3843], ["Sc", 0.8244, 0.0503, 0.6648], ["Sc", 0.5655, 0.4902, 0.4494], ["Sr", 0.4652, 0.5186, 0.2086], ["N", 0.6767, 0.0097, 0.5997], ["N", 0.9548, 0.5381, 0.9758], ["Sc", 0.7495, 0.5486, 0.6187], ["O", 0.3619, 0.6982, 0.6204], ["O", 0.5632, 0.88, 0.4176], ["N", 0.7072, 0.5065, 0.834], ["Sc", 0.2673, 0.3636, 0.837], ["O", 0.0668, 0.5416, 0.3483], ["O", 0.3635, 0.1512, 0.2886], ["O", 0.8142, 0.9201, 0.3379], ["Sr", 0.2454, 0.0238, 0.4049], ["N", 0.0381, 0.3252, 0.5257], ["Sc", 0.9171, 0.0909, 0.9037], ["N", 0.2104, 0.9728, 0.7379], ["O", 0.652, 0.3633, 0.0741], ["Sc", 0.8061, 0.5525, 0.3346], ["N", 0.8989, 0.282, 0.8929], ["O", 0.5337, 0.5929, 0.0062], ["O", 0.3388, 0.9605, 0.0751], ["Sr", 0.2504, 0.5933, 0.4306], ["Sc", 0.0672, 0.9424, 0.6315], ["Sc", 0.9795, 0.2847, 0.6916], ["Sc", 0.9985, 0.5177, 0.5134], ["O", 0.0449, 0.3425, 0.1064], ["Sr", 0.659, 0.6901, 0.1343], ["O", 0.287, 0.1795, 0.5484], ["Sc", 0.8598, 0.5768, 0.8334], ["O", 0.9473, 0.9201, 0.9571], ["Sc", 0.5905, 0.438, 0.9325], ["Sc", 0.9361, 0.7187, 0.6388], ["O", 0.2648, 0.4487, 0.6873], ["O", 0.7843, 0.7527, 0.9713], ["Sr", 0.1459, 0.8799, 0.9861], ["Sr", 0.1062, 0.338, 0.3193], ["N", 0.4919, 0.8842, 0.7943], ["O", 0.4821, 0.3651, 0.5631], ["Sr", 0.6667, 0.2874, 0.283], ["Sr", 0.9642, 0.0553, 0.3655], ["Sc", 0.6025, 0.2614, 0.6024], ["Sc", 0.4711, 0.224, 0.839], ["O", 0.8014, 0.1682, 0.4092], ["O", 0.5929, 0.6341, 0.5765], ["O", 0.9708, 0.7151, 0.8165], ["O", 0.6611, 0.0803, 0.2193], ["Sr", 0.8422, 0.4112, 0.0937], ["O", 0.4461, 0.6175, 0.4024], ["Sc", 0.8571, 0.85, 0.8352], ["Sr", 0.1439, 0.6147, 0.7711], ["O", 0.5254, 0.0927, 0.9378], ["O", 0.1874, 0.4714, 0.9443], ["Sr", 0.7865, 0.939, 0.1191], ["O", 0.1061, 0.1336, 0.2429], ["N", 0.6972, 0.3983, 0.5242], ["O", 0.4915, 0.1245, 0.6845], ["Sr", 0.4924, 0.9903, 0.2368], ["Sc", 0.3363, 0.8335, 0.7318], ["O", 0.0017, 0.1004, 0.7352], ["N", 0.8542, 0.6258, 0.4889], ["Sc", 0.1505, 0.125, 0.8179], ["N", 0.6225, 0.2779, 0.7953], ["Sc", 0.0342, 0.3879, 0.9335], ["O", 0.1, 0.1007, 0.9803], ["O", 0.5544, 0.1525, 0.4439], ["O", 0.8734, 0.1219, 0.088], ["O", 0.7808, 0.7049, 0.7197], ["O", 0.0537, 0.7542, 0.1298], ["Sc", 0.9275, 0.7005, 0.0455], ["Sc", 0.2023, 0.328, 0.5771], ["Sc", 0.3338, 0.0786, 0.6785], ["Sc", 0.4036, 0.2683, 0.4155], ["O", 0.2914, 0.5822, 0.1883], ["Sc", 0.8428, 0.3162, 0.485], ["N", 0.3068, 0.1881, 0.8337], ["Sr", 0.2767, 0.1466, 0.1006], ["O", 0.8319, 0.2277, 0.6421], ["N", 0.8941, 0.4639, 0.6849], ["Sr", 0.1156, 0.5541, 0.142], ["Sr", 0.6886, 0.17, 0.0041], ["Sc", 0.5238, 0.0115, 0.5358], ["O", 0.2669, 0.379, 0.4282], ["Sc", 0.7765, 0.3417, 0.7808], ["N", 0.7727, 0.0218, 0.8382], ["N", 0.0772, 0.6522, 0.5756]]}, "run_times": ["r²SCAN and HSE06 on the channel's crystal in our DFT code (8 atoms): 8 s on 16 vCPUs (Intel Xeon).", "melt, quench and vibrations of the glass with PET-MAD, 6 runs (107 atoms): 1,844 to 2,069 s each on 4 vCPUs (AMD EPYC).", "r²SCAN relaxation of the glass in our DFT code, 6 runs (107 atoms): 149 to 769 s each on 16 vCPUs (AMD EPYC, Intel Xeon).", "levels of the glass in our DFT code, once with HSE06 and twice with dielectric-dependent PBE0, 6 runs (107 atoms): 296 to 974 s each on 16 vCPUs (AMD EPYC, Intel Xeon).", "melt and quench of the insulator on the channel with PET-MAD, 10 runs (285 atoms): 711 to 4,258 s each on 16 vCPUs (AMD EPYC, Intel Xeon).", "r²SCAN relaxation of the stack in our DFT code, 10 runs (381 atoms): 263 to 419 s each on 16 vCPUs (AMD EPYC)."]}